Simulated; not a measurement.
{"formula": "Mo", "space_group": "Im-3m", "property": "dilute substitutional solute", "of": {"solute": "Hf"}, "method": {"name": "r²SCAN supercell, relaxed in a fixed cell and corrected for its strain", "program": "dft", "known_error": "In pure non-magnetic metals, plain r²SCAN missed 22 measured heats of solution by 0.13 eV on average and up to 0.5, 32 changes of volume by 0.6 Å³ and up to 3.8, with transition metals' the worst, and 18 bindings with a vacancy by 0.07 eV and up to 0.2, and all three heats at saturation were 0.3 to 0.7 eV too high."}, "notes": ["One atom of Hf took the place of one of Mo in a supercell of 54 atoms that repeats every 9.5 Å, and the atoms were relaxed in the fixed cell.", "No site between the atoms was calculated. Each relaxation kept its starting symmetry, so a lower form with less would have been missed. Zero-point motion and the entropy of vibrations are left out."], "values": {"replaces": "Mo", "heat_of_solution_from_its_element_eV": -0.47, "heat_of_solution_at_saturation_eV": 0.03, "change_of_volume_Å3_per_solute_atom": 4.0, "strongest_binding_with_a_neighbouring_vacancy_eV": 0.09}, "structure": {"cell": {"a": 3.151}, "sites": [["Mo", "2a", 0, 0, 0]], "relaxed_in": "r²SCAN", "starting_structure": "a measured one from the Crystallography Open Database"}, "ground_state": {"method": "r²SCAN", "program": "dft", "energy_above_hull_meV_per_atom": 0, "magnetic_order": "none"}, "notes_on_the_results": {"notes": ["Its heat of solution is −0.47 eV, counted from hcp Hf (space group P6_3/mmc), so dissolving it gives off heat. At saturation the heat is 0.03 eV, with a chemical potential, counted from the element at 0 K, of −0.50 eV for Hf, in equilibrium with solid HfMo₂ from the Materials Project. With little or no cost even then, it may dissolve far beyond the dilute limit, or form a compound that isn't listed.", "Relaxing moves the nearest atoms: 14 Mo by 0.03 Å outwards on average. By the cell's stress and the host's bulk modulus, each atom of Hf would swell the crystal by 4.0 Å³, or 25% of a mean atom's volume. For the fixed cell's strain, 0.01 eV has been taken off its energy there. No moment was put on the solute.", "Its binding energy with a vacancy of Mo at 2.73 Å is 0.09 eV, so they attract. There the Hf moves 0.19 Å towards the empty site. With other neighbours it is −0.34 eV for Mo at 3.15 Å. Each is counted from the solute and the vacancy in cells of their own, with every cell corrected for its strain."]}, "run_times": {"this_property": ["Choice of a supercell: 3 s on 16 vCPUs (Intel Xeon).", "r²SCAN single point, 3 runs (1 atom, 24×24×24 k-mesh): 4 to 5 s each on 4 vCPUs (AMD EPYC), summing to 14 s.", "r²SCAN single point, 8 runs: from 18 s (54 atoms, 3×3×3 k-mesh, spin-polarised) to 2.7 min (53 atoms, 256 k-points) on 16 vCPUs (AMD EPYC), summing to 8.9 min.", "r²SCAN relaxation in a fixed cell, 8 runs (3×3×3 k-mesh): from 13 s (53 atoms, 5 steps) to 50 s (53 atoms, 6 steps) on 16 vCPUs (AMD EPYC), summing to 3.8 min.", "Together these used 3.4 vCPU-hours.", "Its runs, timed or not, include those on the perfect crystal, but not any shared ones behind its elements' energies and its competing phases."]}}